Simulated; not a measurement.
{"formula": "Ni3Pd4", "space_group": "C2/m", "property": "orbital make-up of the electronic states", "method": {"name": "r²SCAN, with Löwdin's projections of the states", "program": "our DFT code", "known_error": "In our tests on 61 crystals, our DFT code and VASP agreed within 0.05 eV on a centre and 1 point on a share nine times in ten, but another choice of orbitals often changes a share by 10 to 60% of itself, and typically moves a centre by 0.1 eV, or by 0.3 for an early metal's d and 0.7 for a metal's p."}, "notes": ["Our DFT code projects the states on free atoms' orbitals, made orthogonal by Löwdin's method, and our own script averages over energy, so counts and shares are approximate.", "A shell's centre is the mean energy of the middle 80% of its filled states, over all its element's atoms, and its marks are the means around their 10% and 90% points. Its count includes its share of the bonds, so a formally empty shell has one too.", "Energies are from the Fermi level, and states are counted down to −12 eV. A shell may have gaps between its marks, so its centre is a mean and needn't be a level. Weight in a distant band can pull a mark far out, and the centre too.", "Densities of states are of both spins, and are converged to about 5%, except beside narrow peaks and in dips. Those at the Fermi level are averaged over about 0.1 eV, so beside a steep edge they take in its tail.", "The rest of the states lies in shells that aren't named, such as most elements' outer s, or in no orbital, as between the atoms. Most metals' empty p shells aren't projected on, so their neighbours' counts and shares take in part of that weight.", "The remaining notes are on the crystal's structure and ground state.", "r²SCAN can give a metal moments that are too large, or that the real one lacks, and can choose the wrong order."], "structure": {"cell": {"a": 8.464, "b": 3.728, "c": 5.945, "beta": 96.79}, "sites": [["Ni", "2a", 0, 0, 0], ["Ni", "4i", 0.1398, 0, 0.429], ["Pd", "4i", 0.2907, 0, 0.8502], ["Pd", "4i", 0.4245, 0, 0.2937]], "relaxed_in": "r²SCAN", "starting_structure": "a calculated one from the Alexandria database"}, "values": {"filled_shells": {"Ni 3d": {"electrons_per_atom": 8.7, "centre_eV": -2.04, "lower_mark_eV": -4.1, "upper_mark_eV": -0.6}, "Pd 4d": {"electrons_per_atom": 9.3, "centre_eV": -3.05, "lower_mark_eV": -5.0, "upper_mark_eV": -0.8}}, "states_at_the_fermi_level_per_eV_per_atom": 1.01, "mean_states_per_eV_per_atom_in_ranges_from_the_fermi_level": {"−1.5 to 0 eV": 1.75, "−0.3 to 0 eV": 1.09, "0 to 0.3 eV": 0.86, "0 to 1.5 eV": 0.58}, "shares_at_the_fermi_level_percent": {"Ni 3d": 53, "Pd 4d": 38, "the rest": 10}, "states_at_the_fermi_level_per_eV_per_atom_of_its_element": {"Ni 3d": 1.24, "Pd 4d": 0.66}}, "ground_state": {"method": "r²SCAN", "program": "our DFT code", "energy_above_hull_meV_per_atom": 50, "magnetic_order": "ferromagnetic"}, "notes_on_the_results": {"notes": ["Within 1.5 eV of the Fermi level the density of states, per eV and atom and averaged over about 0.1 eV, is highest (2.38) at the lower end of that range. Within 1.5 eV of the Fermi level it is lowest (0.27) at the upper end of that range."]}, "run_times": {"this_property": ["Our DFT code, r²SCAN single point with density of states (7 atoms, 600 k-points, 3,971-point k-mesh for the density of states, spin-polarised): 4.9 min on 16 vCPUs (AMD EPYC)."]}}